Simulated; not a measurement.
{"formula": "Ti5Sb3", "space_group": "Pnma", "property": "Mössbauer parameters", "of": {"nucleus": "121Sb"}, "method": {"name": "r²SCAN", "program": "dft", "known_error": "In our tests its isomer shifts missed 16 measured ones by 0.5 mm/s on average, and its quadrupole couplings missed 83 measured ones of various elements, three of them Sb's, by 10% in the median."}, "notes": ["The parameters are for atoms at rest. Velocities are for the γ ray of 37.13 keV. The coupling is eQVzz, for the ground level's tabulated quadrupole moment Q of −543 mb (Stone, IAEA, INDC(NDS)-0833, 2021). A site's number counts its element's sites in the structure's order.", "The hyperfine field rests on the calculated magnetic order, leaves out its orbital and dipolar parts, and isn't given as a value. At Sb in Pd₂MnSb it was 15% too large (Phys. Rev. C 13, OSTI 7362589).", "The isomer shift is against InSb, from the density at the nucleus by a straight line that is fitted to the measured shifts of 16 sites. In our tests that line put InSb itself at +0.47 mm/s, and not at zero. How well it ranks similar crystals hasn't been tested.", "Spin–orbit coupling is left out, which can move the gradients at and beside Sb. In our tests it moved some heavy elements' by next to nothing, and Bi's in Bi₂Se₃ by over half.", "The gradients are those of the magnetic state, whose order, uneven filling of the orbitals or slight distortion can give a site a gradient or an asymmetry that the structure's symmetry forbids.", "A range runs over a site's atoms, which the magnetic state makes differ."], "caution": "The crystal's structure or ground state is in some doubt; see the notes after the results.", "values": {"sites": {"Sb1": {"isomer_shift_mm_per_s": 2.01, "quadrupole_coupling_mm_per_s": -2.19, "Vzz_1e21_V_per_m2": 4.99, "asymmetry": 0.76, "Vzz_axis": "towards a neighbouring Ti", "contact_hyperfine_field_T": null}, "Sb2": {"isomer_shift_mm_per_s": {"from": 2.08, "to": 2.1}, "quadrupole_coupling_mm_per_s": {"from": 1.77, "to": 2.35}, "Vzz_1e21_V_per_m2": {"from": -5.36, "to": -4.04}, "asymmetry": {"from": 0.45, "to": 0.51}, "contact_hyperfine_field_T": null}}, "mean_isomer_shift_mm_per_s": 2.07}, "structure": {"cell": {"a": 10.233, "b": 8.322, "c": 7.193}, "sites": [["Ti", "4c", 0.0046, 0.25, 0.0224], ["Ti", "4c", 0.2368, 0.25, 0.32], ["Ti", "4c", 0.2801, 0.25, 0.8291], ["Ti", "8d", 0.0589, 0.0632, 0.7059], ["Sb", "4c", 0.4748, 0.25, 0.0893], ["Sb", "8d", 0.177, 0.5089, 0.0671]], "relaxed_in": "r²SCAN", "starting_structure": "a measured one from the Crystallography Open Database"}, "ground_state": {"method": "r²SCAN", "program": "dft", "energy_above_hull_meV_per_atom": 0, "magnetic_order": "antiferromagnetic", "kind_of_order_is_decided_in_this_method": false}, "notes_on_the_results": {"notes": ["At Sb1 the calculation gives a contact hyperfine field of size 1.8 T.", "At Sb2 the calculation gives a contact hyperfine field of size 0.7 to 5.1 T.", "By Löwdin's projections, Sb1's valence shell holds 1.54 s and 3.95 p electrons, of which the p orbital along the axis of Vzz holds 1.29 electrons, and the two across it 1.33 each on average; Sb2's valence shell holds 1.54 s and 3.89 p electrons, of which the p orbital along the axis of Vzz holds 1.31 electrons, and the two across it 1.29 each on average. These counts move charge from anions to cations, so they compare only between sites with like neighbours, and to about 0.03 electron. In our tests an imbalance of under 0.2 electron followed the gradient poorly. In a few test crystals an s electron was worth about −19 mm/s of shift, and a p electron +1.", "The remaining notes are on the crystal's structure and ground state.", "Learned potentials relaxed some other structures of this formula and put them higher, and DFT didn't calculate them, so one may still be lower.", "The magnetic order is undecided, since the lowest states are too close to rank with confidence. DFT often gives a metal weak moments that the real one lacks, so this one's may not be real.", "In its magnetic order, a distortion strains the crystal by up to 0.3% and shifts atoms by up to 0.04 Å, which is averaged out in the structure that is given."]}, "run_times": {"this_property": ["r²SCAN single point with electric field gradients (64 atoms, 90 k-points, spin-polarised): 20 min on 32 vCPUs (AMD EPYC).", "r²SCAN single point with electric field gradients (64 atoms, 54 k-points, spin-polarised): 20 min on 16 vCPUs (AMD EPYC).", "r²SCAN single point (64 atoms, 105 k-points, spin-polarised): 20 min on 32 vCPUs (AMD EPYC).", "Together these used 27 vCPU-hours."]}}